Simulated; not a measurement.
{"formula": "CaLaAgF6", "space_group": "P3", "property": "Bader charges", "method": {"name": "r²SCAN, with Bader's analysis of the density", "program": "our DFT code", "known_error": "In our tests on over 100 crystals, our DFT code's and VASP's mean charges of an element differed by 0.01 e in the median, and by about 0.3 e at most, in perchlorates, where our DFT code's match a calculation with all the electrons."}, "notes": ["A Bader charge is not an oxidation state: in a salt it's usually smaller, and in an alloy it also counts how the atoms share the space.", "Our own script averages the atoms' charges, and gives any maximum of the density on a bond between two like atoms of a non-metal or metalloid to those atoms.", "The remaining notes are on the crystal's structure and ground state.", "r²SCAN puts Cu's and Ag's filled d levels too high, so such a compound's gap is typically 1 to 2 eV too narrow, and can close."], "values": {"mean_charges_e": {"Ag": 0.78, "Ca": 1.71, "La": 2.35, "F": -0.81}, "mean_basin_volumes_Å3": {"Ag": 19.1, "Ca": 11.4, "La": 16.5, "F": 12.8}}, "structure": {"cell": {"a": 6.218, "c": 3.694}, "sites": [["Ag", "1a", 0, 0, 0], ["Ca", "1b", "1/3", "2/3", 0.398], ["La", "1c", "2/3", "1/3", 0.8902], ["F", "3d", 0.0885, 0.6808, 0.8964], ["F", "3d", 0.3902, 0.0828, 0.3924]], "relaxed_in": "r²SCAN", "starting_structure": "a calculated one, made by putting other elements into a structure from the Materials Project or the Crystallography Open Database and relaxing it with the learned potential PET-OMat"}, "ground_state": {"method": "r²SCAN", "program": "our DFT code", "energy_above_hull_meV_per_atom": 15, "magnetic_order": "none"}, "run_times": {"this_property": ["Our DFT code, r²SCAN single point with Bader charges (9 atoms, 288 k-points): 28 s on 4 vCPUs (Intel Xeon)."]}}